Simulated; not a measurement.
{"formula": "BiSb3Te6", "space_group": "R-3m", "property": "Seebeck coefficient against doping and temperature", "of": {"carriers": "holes"}, "method": {"name": "Boltzmann equation at a constant relaxation time, on r²SCAN's bands with spin–orbit coupling and without rVV10", "program": "The DFT code and BoltzTraP2 26.3.1", "known_error": "In our tests on six undoped semimetals at 300 K, it had the wrong sign in four, and missed the measured coefficients by 9 to 177 μV/K. In later tests with the DFT code on ScAs and WSi₂, whose bands overlap by over 1 eV, it had the right signs, and missed their small coefficients by up to 7 μV/K. In our tests on 18 doped crystals with gaps under 1 eV in r²SCAN, it missed 76 measured coefficients by 24 μV/K in the median, and nine in ten by under 100. Our checks add no k-points between the lines that a note describes, so a value can occasionally be off by several times what they show, above all where many bands cross near an edge, as in a supercell."}, "notes": ["Each mass is that of one parabolic band with as many holes and the same conductivity or Seebeck coefficient. Those are of the holes alone, and count the undoped crystal's own among them.", "The values without an axis are for grains of all orientations side by side.", "While one sign of carrier conducts, the coefficient depends on how the relaxation time changes with energy, and not on its length. The second set of values has scattering in proportion to the density of states, which in doped crystals missed measurements by more, nearly always falling short, and sometimes had the wrong sign.", "The highest power factor is sought among the dopings of 10¹⁷ to 10²¹ per cm³ that give the coefficient the carriers' own sign, and leave the Fermi level within 0.5 eV of the gap.", "Doping only moves the Fermi level in the static crystal's bands, which is crude at 10²¹ per cm³. Phonon drag and polarons are left out, and whether the crystal can be so doped or so heated isn't calculated.", "The remaining notes are on the crystal's structure and ground state.", "The ground state's band edges weren't searched for again with spin–orbit coupling, so its gap with that may be too wide. The ground state's two gaps alone don't show whether spin–orbit coupling has inverted the bands.", "Without spin–orbit coupling, the gap in r²SCAN+rVV10 of a compound of Pb, Bi or Po can be far wider than the real one, as it is in PbTe and Bi₂Te₃.", "With spin–orbit coupling a gap in r²SCAN+rVV10 is usually too narrow, unless the bands are inverted, so it needn't be nearer the real one than the gap without."], "caution": "Some of these results are doubtful; see the notes after them.", "values": {"net_doping_per_cm3": [1e+18, 1e+19, 1e+20, 1e+21], "seebeck_coefficient_microvolt_per_K": {"300 K": [223, 288, 120, 30], "600 K": [71, 144, 183, 60], "900 K": [49, 71, 175, 90]}, "seebeck_coefficient_with_scattering_by_density_of_states_microvolt_per_K": {"300 K": [-65, 198, 78, -13], "600 K": [-87, -45, 104, -4], "900 K": [-78, -70, 23, 14]}, "seebeck_coefficient_by_axis_microvolt_per_K": {"a": {"300 K": [194, 286, 118, 28], "600 K": [41, 117, 178, 57], "900 K": [23, 45, 161, 87]}, "c": {"300 K": [370, 297, 126, 36], "600 K": [262, 281, 199, 68], "900 K": [206, 219, 228, 102]}}, "conductivity_over_relaxation_time_1e18_per_ohm_m_s": {"300 K": [0.41, 1.8, 15, 67], "600 K": [3.0, 3.3, 12, 63], "900 K": [7.0, 7.1, 11, 57]}, "conductivity_over_relaxation_time_by_axis_1e18_per_ohm_m_s": {"a": {"300 K": [0.51, 2.1, 18, 76], "600 K": [3.9, 4.1, 14, 71], "900 K": [9.0, 9.1, 14, 64]}, "c": {"300 K": [0.2, 1.1, 9.1, 49], "600 K": [1.2, 1.6, 7.5, 46], "900 K": [2.9, 3.2, 6.9, 41]}}, "undoped_seebeck_coefficient_microvolt_per_K": {"300 K": 88, "600 K": 62, "900 K": 46}, "undoped_seebeck_coefficient_with_scattering_by_density_of_states_microvolt_per_K": {"300 K": -142, "600 K": -91, "900 K": -78}, "undoped_seebeck_coefficient_by_axis_microvolt_per_K": {"a": {"300 K": 53, "600 K": 32, "900 K": 21}, "c": {"300 K": 320, "600 K": 258, "900 K": 205}}, "undoped_conductivity_over_relaxation_time_1e18_per_ohm_m_s": {"300 K": 0.36, "600 K": 3.0, "900 K": 7.0}, "undoped_conductivity_over_relaxation_time_by_axis_1e18_per_ohm_m_s": {"a": {"300 K": 0.46, "600 K": 3.9, "900 K": 9.0}, "c": {"300 K": 0.14, "600 K": 1.2, "900 K": 2.9}}, "undoped_carriers_of_each_sign_per_cm3": {"300 K": 1.1e+18, "600 K": 1.2e+19, "900 K": 3.6e+19}, "fermi_level_below_the_valence_band_top_eV": {"300 K": [-0.07, -0.02, 0.06, 0.26], "600 K": [-0.1, -0.08, 0.02, 0.24], "900 K": [-0.12, -0.11, -0.03, 0.21]}, "conductivity_mass_in_electron_masses": {"300 K": [0.16, 0.16, 0.19, 0.42], "600 K": [0.22, 0.22, 0.24, 0.45], "900 K": [0.3, 0.3, 0.31, 0.5]}, "seebeck_mass_in_electron_masses": {"300 K": [0.99, 1.0, 0.97, 1.0], "600 K": [0.97, 0.97, 0.96, 1.0], "900 K": [1.0, 1.0, 1.0, 1.1]}, "highest_power_factor_over_relaxation_time_1e10_W_per_m_K2_s": {"300 K": 23, "600 K": 42, "900 K": 57}, "doping_at_that_power_factor_per_cm3": {"300 K": 5e+19, "600 K": 2e+20, "900 K": 4e+20}, "seebeck_coefficient_at_that_power_factor_microvolt_per_K": {"300 K": 163, "600 K": 156, "900 K": 141}, "gap_of_these_bands_eV": 0.12}, "structure": {"cell": {"a": 8.628, "c": 31.106}, "sites": [["Bi", "6c", 0, 0, 0.3984], ["Sb", "18h", 0.1659, 0.8341, 0.9363], ["Te", "3a", 0, 0, 0], ["Te", "6c", 0, 0, 0.2162], ["Te", "9e", 0.5, 0, 0], ["Te", "18h", 0.1621, 0.8379, 0.1192]], "relaxed_in": "r²SCAN+rVV10", "starting_structure": "an ordered model of a disordered alloy, made by putting other elements into a structure from the Materials Project or the Crystallography Open Database and relaxing it with the learned potential PET-OMat"}, "ground_state": {"method": "r²SCAN+rVV10", "program": "dft", "energy_above_hull_meV_per_atom": 0, "magnetic_order": "none"}, "notes_on_the_results": {"notes": ["The undoped crystal's own electrons and holes change the coefficient by 10 μV/K or more up to 10¹⁸ per cm³ at 300 K, up to 10¹⁹ at 600 K and up to 10²⁰ at 900 K, and the second set's often at heavier doping and lower temperature too. Those values hang on the gap, and on giving electrons and holes the same relaxation time. r²SCAN usually makes a gap too narrow. HSE06 gives these bands a gap of 0.14 eV.", "The bands have a gap of 0.12 eV, against a gap of 0.39 eV without spin–orbit coupling. A narrow gap or an overlap can change much with the method, and these results with it.", "Within 0.3 eV of their top, the valence bands have maxima at a point near k = (0.2, 0, 1.2) (6 valleys) and at Γ (one valley, 0.01 eV lower). Here k is in the reciprocal axes of the conventional cell. Valleys with a barrier of under 15 meV between them count as one. Where two bands cross, the interpolation can make the crossing look like a valley.", "The sums count the calculated bands' states within 1.2 eV of the band edges, with BoltzTraP2's limit on the Fermi function's argument (fd._FD_XMAX) set to 60. For the second set, our script finds the mean squared velocity at each energy in bins of 0.005 meV, on up to eight randomly shifted k-meshes.", "BoltzTraP2 interpolated the bands from 1,188 k-points that symmetry leaves distinct, and misses further points near the edges by about 1 meV. The crystal's lattice planes lie up to 10.4 Å apart, so each k-point near a band edge was put on a line of 12 across the zone, at right angles to those planes. As a check, the sums were repeated with lines of half as many, and with a Fourier series that is smoother from one line to the next, and on a coarser mesh of the interpolated bands, each time with other random shifts. That changes the given tables of Seebeck coefficients and conductivities by 2% or less, with a coefficient's size taken as at least 86 μV/K and at most 500.", "The undoped values hang on the gap, and the coefficient above all on the assumption that electrons and holes have the same relaxation time. At 300, 600 and 900 K the two sets disagree even in its sign, so the bands alone don't settle it."]}, "run_times": {"this_property": ["r²SCAN single point (20 atoms, 16 k-points): 11 s on 4 vCPUs (AMD EPYC).", "r²SCAN single point (20 atoms, 108 k-points): 8 s on 16 vCPUs (AMD EPYC).", "r²SCAN single point with band energies, 3 runs (20 atoms, 49 k-points): from 10 s (bands at 14 k-points) to 16 s (bands at 39 k-points) on 16 vCPUs (AMD EPYC), summing to 37 s.", "r²SCAN+SOC single point with band energies, 13 runs (20 atoms, 36 k-points): from 39 s (bands at 16 k-points) to 8.6 min (bands at 122 k-points) on 16 vCPUs, summing to 40 min.", "BoltzTraP2, band interpolation and Boltzmann transport, 4 runs (20 atoms, 17 bands): from 29 s to 55 s (both of those: 1,188 irreducible k-points) on 4 vCPUs (Intel Xeon), summing to 3.1 min.", "BoltzTraP2, band interpolation and search for valleys (20 atoms, 17 bands, 336 irreducible k-points): 5 s on 4 vCPUs (AMD EPYC).", "Together these used 11 vCPU-hours."]}}